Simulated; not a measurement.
{"material": "amorphous Sc₀.₆Si₀.₄O₁.₀₃N₀.₄₄ on Si", "family": "amorphous insulators on silicon, germanium and other cubic channels", "design": {"channel": "Si", "host": "Sc", "guest": "Si", "share": 0.4, "nitrogen": 0.3}, "what": "one periodic stack of amorphous Sc₀.₆Si₀.₄O₁.₀₃N₀.₄₄ and Si(001), with two interfaces", "formula": "Sc31N27O64Si109", "method": "A stack is periodic, with two abrupt interfaces on Si(001), and has no native oxide, interlayer, hydrogen or fixed charge. The insulator has just enough extra anions to take the electrons of the faces' cut bonds. The insulator was melted and quenched between the faces by the learned potential PET-MAD, with every mass set to 25 u, under restraints that keep the channel whole, its back bonds free of anions, the anions apart and the film unpolarised. Then r²SCAN relaxed it for up to about eight steps at one k-point, with the channel's inner planes held, and lined up the two sides by the potentials at their atoms. The insulator's edges are medians over 6 cells of the glass alone, which PET-MAD quenched and r²SCAN relaxed. They are from PBE0 with 1/ε∞ of exact exchange, in one snapshot of PET-MAD's zero-point and 300 K vibrations. The channel's edges are HSE06's at r²SCAN's lattice, with the valence edge raised as spin–orbit coupling raises r²SCAN's. The code is our DFT code, but for the channel's lattice and spin–orbit shift and the glass's ε∞, which are VASP's.", "check_against_measurements": {"summary": "This method failed its check, against internal photoemission from one group on 12 channels and photoemission from seven groups on silicon. Between channels, a change in the insulator's conduction edge over the channel's valence edge was 0.68 eV off (root mean square), where 0.5 was allowed and predicting no change gives 0.70. A change of insulator was 0.69 eV off for electrons, against 0.64, and 0.87 for holes, against 0.92. Without silica, both were about twice as far off as predicting no change. Against internal photoemission, the conduction edges of insulators other than silica lay 0.5 eV too low on silicon, on average, and 0.5 eV too high on germanium. Barriers for holes were 0.7 eV too high on average, and Al₂O₃'s and HfO₂'s on silicon 0.9 to 2.3 eV too high. Nine of the alloy channels weren't compared, SiGe among them. The channel's gap, which the barrier for electrons subtracts, is unchecked, as are the density, the permittivity and the bonds.", "properties": {}}, "caveats": ["The potential feels no long-range field, and it sets where the ions near the interface end up, and so the interface's dipole. Melting eight pairs again in r²SCAN moved their mean barriers by up to 0.7 eV, and the standard errors leave that out.", "A stack has a gap if r²SCAN gives it over 0.3 eV at its one k-point. The others are averaged in, and the mean is unsound if they are the majority.", "By our own rule, a cell is partly crystallised if its cations' strongest Bragg peak is over half a perfect crystal's. Glassy ones have 0.15 to 0.4 of it, and some lie between.", "The hybrid's gaps of these glasses can miss those of real films by about 2 eV either way. Silica's is 9.9 eV against a measured 8.9 (Afanas'ev and Stesmans, 2000)."], "against_photoemission": "This very pair wasn't compared. In the check's Sc₂O₃ on Si, the insulator's conduction edge over the channel's valence edge is 0.33 eV below one group's measured value, and the barrier for holes is 0.51 eV above what follows from that group's gap of the insulator. Nitrogen moves the valence edge, and this design may miss by another amount.", "this_stack": {"electron_barrier_ev": 1.879, "hole_barrier_ev": 2.29, "r2scan_gap_at_one_k_point_ev": 0.788}, "mean_of_all_stacks": {"electron_barrier_ev": 1.802, "hole_barrier_ev": 2.37, "percent_with_a_gap": 80.0}, "partly_crystallised": false, "strongest_bragg_peak_of_the_cations": 0.189, "mean_atom_of_the_channel_faces": {"bonds_to_insulator_anions": 1.938, "bonds_to_insulator_cations": 0.0, "bonds_along_the_face": 0.0, "share_with_under_four_bonds": 0.062}, "largest_force_left_ev_angstrom": 0.119, "quench_ps": 13.8, "structure_from_learned_potential": {"lattice_angstrom": [[10.88, 0.0, 0.0], [0.0, 10.88, 0.0], [0.0, 0.0, 31.488]], "sites_fractional": [["Si", 0.978, 0.9798, 0.4368], ["Si", 0.276, 0.2887, 0.4244], ["Si", 0.027, 0.5462, 0.4205], ["Si", 0.2213, 0.7317, 0.4367], ["Si", 0.5051, 0.029, 0.4345], ["Si", 0.7281, 0.2242, 0.436], ["Si", 0.4902, 0.4829, 0.4316], ["Si", 0.771, 0.7871, 0.4382], ["Si", 0.1227, 0.3846, 0.3853], ["Si", 0.377, 0.133, 0.3862], ["Si", 0.1241, 0.8782, 0.3918], ["Si", 0.3753, 0.6316, 0.3932], ["Si", 0.6305, 0.3713, 0.3902], ["Si", 0.8746, 0.1233, 0.3917], ["Si", 0.6195, 0.8804, 0.3937], ["Si", 0.8629, 0.641, 0.3892], ["Si", 0.9968, 0.2484, 0.3465], ["Si", 0.2489, 0.0005, 0.3466], ["Si", 0.0033, 0.7534, 0.3461], ["Si", 0.2561, 0.5088, 0.3453], ["Si", 0.5047, 0.2551, 0.3444], ["Si", 0.7492, 0.9985, 0.3476], ["Si", 0.5009, 0.7529, 0.3483], ["Si", 0.7504, 0.5013, 0.3468], ["Si", 0.125, 0.125, 0.3023], ["Si", 0.375, 0.375, 0.3023], ["Si", 0.125, 0.625, 0.3023], ["Si", 0.375, 0.875, 0.3023], ["Si", 0.625, 0.125, 0.3023], ["Si", 0.875, 0.375, 0.3023], ["Si", 0.625, 0.625, 0.3023], ["Si", 0.875, 0.875, 0.3023], ["Si", 0.0, 0.0, 0.2591], ["Si", 0.25, 0.25, 0.2591], ["Si", 0.0, 0.5, 0.2591], ["Si", 0.25, 0.75, 0.2591], ["Si", 0.5, 0.0, 0.2591], ["Si", 0.75, 0.25, 0.2591], ["Si", 0.5, 0.5, 0.2591], ["Si", 0.75, 0.75, 0.2591], ["Si", 0.125, 0.375, 0.2159], ["Si", 0.375, 0.125, 0.2159], ["Si", 0.125, 0.875, 0.2159], ["Si", 0.375, 0.625, 0.2159], ["Si", 0.625, 0.375, 0.2159], ["Si", 0.875, 0.125, 0.2159], ["Si", 0.625, 0.875, 0.2159], ["Si", 0.875, 0.625, 0.2159], ["Si", 0.0, 0.25, 0.1728], ["Si", 0.25, 0.0, 0.1728], ["Si", 0.0, 0.75, 0.1728], ["Si", 0.25, 0.5, 0.1728], ["Si", 0.5, 0.25, 0.1728], ["Si", 0.75, 0.0, 0.1728], ["Si", 0.5, 0.75, 0.1728], ["Si", 0.75, 0.5, 0.1728], ["Si", 0.125, 0.125, 0.1296], ["Si", 0.375, 0.375, 0.1296], ["Si", 0.125, 0.625, 0.1296], ["Si", 0.375, 0.875, 0.1296], ["Si", 0.625, 0.125, 0.1296], ["Si", 0.875, 0.375, 0.1296], ["Si", 0.625, 0.625, 0.1296], ["Si", 0.875, 0.875, 0.1296], ["Si", 0.0056, 0.9973, 0.0859], ["Si", 0.2511, 0.2466, 0.0859], ["Si", 0.0034, 0.5002, 0.0855], ["Si", 0.2488, 0.7481, 0.0857], ["Si", 0.5054, 0.9974, 0.086], ["Si", 0.7541, 0.2436, 0.0858], ["Si", 0.5008, 0.5006, 0.0843], ["Si", 0.7559, 0.742, 0.0851], ["Si", 0.1304, 0.3759, 0.0428], ["Si", 0.3805, 0.1231, 0.0431], ["Si", 0.1282, 0.8739, 0.0414], ["Si", 0.3704, 0.6258, 0.0408], ["Si", 0.6299, 0.3684, 0.043], ["Si", 0.88, 0.1154, 0.0414], ["Si", 0.6294, 0.8672, 0.0434], ["Si", 0.8897, 0.6264, 0.0389], ["Si", 0.9881, 0.266, 0.0017], ["Si", 0.2835, 0.9745, 0.0004], ["Si", 0.9974, 0.7716, 0.9919], ["Si", 0.2721, 0.4768, 0.9965], ["Si", 0.4813, 0.2632, 0.998], ["Si", 0.7782, 0.96, 0.9987], ["Si", 0.48, 0.7701, 0.9991], ["Si", 0.7785, 0.4732, 0.0018], ["Si", 0.1434, 0.9927, 0.6264], ["Si", 0.4905, 0.9355, 0.8384], ["O", 0.2919, 0.2351, 0.8952], ["O", 0.6783, 0.986, 0.7305], ["Sc", 0.3946, 0.6471, 0.8626], ["Si", 0.861, 0.2371, 0.5208], ["O", 0.0741, 0.9481, 0.6709], ["O", 0.9878, 0.7578, 0.52], ["O", 0.014, 0.2128, 0.8646], ["Sc", 0.4549, 0.3403, 0.6214], ["N", 0.5653, 0.8778, 0.7926], ["Si", 0.089, 0.206, 0.8185], ["O", 0.3977, 0.5075, 0.6359], ["O", 0.8366, 0.6501, 0.7214], ["O", 0.199, 0.106, 0.8228], ["O", 0.4198, 0.1559, 0.5998], ["Si", 0.4346, 0.3144, 0.7206], ["Sc", 0.8845, 0.9578, 0.6878], ["Si", 0.5598, 0.8946, 0.7366], ["O", 0.8475, 0.4842, 0.6085], ["O", 0.308, 0.6939, 0.7019], ["O", 0.8602, 0.5591, 0.5319], ["O", 0.9292, 0.7822, 0.888], ["Sc", 0.8313, 0.1671, 0.8532], ["Sc", 0.5694, 0.1981, 0.7908], ["O", 0.5001, 0.7553, 0.4863], ["Sc", 0.4705, 0.6204, 0.6772], ["Si", 0.1264, 0.6007, 0.9224], ["O", 0.3834, 0.3798, 0.4476], ["O", 0.2691, 0.5355, 0.515], ["O", 0.2193, 0.0203, 0.955], ["O", 0.8098, 0.4021, 0.6825], ["O", 0.7314, 0.1253, 0.8045], ["Si", 0.7379, 0.4657, 0.6433], ["Si", 0.5981, 0.6508, 0.5014], ["Si", 0.991, 0.215, 0.7335], ["O", 0.7911, 0.264, 0.9028], ["O", 0.2379, 0.1257, 0.5441], ["N", 0.131, 0.402, 0.6623], ["O", 0.2492, 0.6963, 0.5884], ["O", 0.7142, 0.5211, 0.9574], ["Si", 0.5913, 0.4755, 0.8492], ["Sc", 0.2576, 0.881, 0.6999], ["Si", 0.8462, 0.7061, 0.5235], ["Sc", 0.4055, 0.4702, 0.7887], ["O", 0.6129, 0.1294, 0.448], ["O", 0.2587, 0.5864, 0.7825], ["O", 0.1576, 0.3347, 0.8134], ["O", 0.453, 0.0812, 0.8245], ["Sc", 0.4485, 0.0663, 0.6548], ["O", 0.5862, 0.9483, 0.8799], ["N", 0.3632, 0.8524, 0.8552], ["Sc", 0.2203, 0.4994, 0.6134], ["Sc", 0.3787, 0.3927, 0.9192], ["O", 0.4358, 0.9494, 0.7125], ["O", 0.3782, 0.2801, 0.7677], ["O", 0.9364, 0.3343, 0.5494], ["Si", 0.2759, 0.1915, 0.5876], ["Si", 0.192, 0.2592, 0.6708], ["O", 0.7768, 0.8222, 0.6603], ["O", 0.8008, 0.762, 0.8065], ["N", 0.5312, 0.3398, 0.8302], ["Si", 0.7304, 0.7073, 0.6906], ["O", 0.0469, 0.2281, 0.9534], ["N", 0.1139, 0.6285, 0.452], ["O", 0.7969, 0.8002, 0.561], ["O", 0.6389, 0.3574, 0.6321], ["N", 0.6701, 0.6046, 0.6531], ["Sc", 0.9666, 0.7386, 0.7669], ["Sc", 0.2312, 0.0687, 0.4879], ["O", 0.9893, 0.1593, 0.7835], ["O", 0.2084, 0.6731, 0.883], ["O", 0.3888, 0.8631, 0.5524], ["O", 0.5482, 0.7009, 0.959], ["Sc", 0.2326, 0.8417, 0.921], ["O", 0.0816, 0.6266, 0.7262], ["O", 0.1095, 0.9544, 0.8868], ["Sc", 0.2135, 0.9134, 0.8149], ["N", 0.5226, 0.5902, 0.8166], ["O", 0.0549, 0.0182, 0.4811], ["N", 0.599, 0.7456, 0.7202], ["O", 0.0293, 0.875, 0.8169], ["O", 0.8817, 0.1489, 0.705], ["O", 0.9967, 0.6072, 0.8116], ["N", 0.1949, 0.8245, 0.7583], ["Sc", 0.6432, 0.6947, 0.7845], ["N", 0.0151, 0.5198, 0.894], ["O", 0.1259, 0.1882, 0.7122], ["Si", 0.6258, 0.6079, 0.9289], ["Sc", 0.1375, 0.5155, 0.8353], ["Si", 0.3469, 0.8074, 0.5995], ["Sc", 0.7173, 0.2126, 0.9588], ["Sc", 0.2984, 0.3715, 0.5151], ["N", 0.5322, 0.2057, 0.9499], ["O", 0.9748, 0.3582, 0.7421], ["N", 0.8008, 0.2849, 0.4775], ["N", 0.5271, 0.5245, 0.8984], ["O", 0.6199, 0.1031, 0.6538], ["N", 0.1015, 0.7272, 0.9538], ["N", 0.3917, 0.882, 0.9727], ["O", 0.061, 0.9557, 0.5853], ["Si", 0.9309, 0.4761, 0.5664], ["Sc", 0.7702, 0.9474, 0.7859], ["O", 0.7137, 0.6963, 0.9002], ["N", 0.8646, 0.8958, 0.4569], ["N", 0.2879, 0.9216, 0.6316], ["O", 0.8645, 0.9903, 0.8666], ["O", 0.0671, 0.5318, 0.5723], ["Si", 0.2149, 0.6757, 0.7437], ["Sc", 0.9469, 0.943, 0.537], ["O", 0.9042, 0.9031, 0.7439], ["N", 0.8706, 0.3572, 0.9812], ["N", 0.8761, 0.8599, 0.9732], ["N", 0.3878, 0.3783, 0.9848], ["O", 0.4498, 0.4654, 0.723], ["Sc", 0.869, 0.623, 0.8579], ["Sc", 0.6561, 0.736, 0.6012], ["Sc", 0.1513, 0.1334, 0.9122], ["O", 0.5755, 0.2567, 0.7267], ["O", 0.217, 0.2452, 0.4702], ["Sc", 0.7111, 0.2273, 0.6835], ["O", 0.2611, 0.7919, 0.4857], ["N", 0.1778, 0.1511, 0.6285], ["O", 0.8607, 0.1047, 0.5406], ["N", 0.7378, 0.7017, 0.4829], ["Sc", 0.9859, 0.4812, 0.6991], ["O", 0.5505, 0.5265, 0.4768], ["O", 0.6023, 0.6367, 0.5521], ["Sc", 0.7727, 0.8687, 0.9139], ["Sc", 0.1529, 0.6617, 0.53], ["Si", 0.3982, 0.8522, 0.5011], ["O", 0.4761, 0.7633, 0.6237], ["Sc", 0.5223, 0.0198, 0.9369], ["N", 0.2297, 0.5031, 0.9449], ["Sc", 0.9456, 0.3596, 0.9187], ["Si", 0.9855, 0.8984, 0.8644], ["N", 0.4076, 0.9867, 0.4747], ["N", 0.2953, 0.3462, 0.5801], ["Sc", 0.3391, 0.2443, 0.8342], ["N", 0.3597, 0.2533, 0.6783], ["O", 0.3203, 0.4669, 0.852], ["O", 0.7399, 0.4931, 0.8459], ["N", 0.702, 0.0185, 0.9546]]}, "structure_after_r2scan": {"lattice_angstrom": [[10.88, 0.0, 0.0], [0.0, 10.88, 0.0], [0.0, 0.0, 31.488]], "sites_fractional": [["Si", 0.9742, 0.9766, 0.4366], ["Si", 0.274, 0.285, 0.4246], ["Si", 0.0313, 0.5441, 0.4205], ["Si", 0.2203, 0.7292, 0.4366], ["Si", 0.5064, 0.0285, 0.4343], ["Si", 0.7262, 0.2254, 0.4371], ["Si", 0.491, 0.4855, 0.4282], ["Si", 0.7706, 0.7821, 0.4397], ["Si", 0.1212, 0.3796, 0.3855], ["Si", 0.3759, 0.1301, 0.3863], ["Si", 0.1215, 0.8756, 0.3921], ["Si", 0.3754, 0.6352, 0.3924], ["Si", 0.6332, 0.3714, 0.39], ["Si", 0.8726, 0.1234, 0.3932], ["Si", 0.6213, 0.8788, 0.3948], ["Si", 0.8645, 0.6395, 0.3903], ["Si", 0.9943, 0.2456, 0.3464], ["Si", 0.2474, 0.9986, 0.3465], ["Si", 0.0026, 0.7511, 0.3459], ["Si", 0.255, 0.508, 0.3455], ["Si", 0.5039, 0.255, 0.3445], ["Si", 0.7494, 0.9983, 0.3479], ["Si", 0.5025, 0.755, 0.3476], ["Si", 0.752, 0.5017, 0.3464], ["Si", 0.125, 0.125, 0.3023], ["Si", 0.375, 0.375, 0.3023], ["Si", 0.125, 0.625, 0.3023], ["Si", 0.375, 0.875, 0.3023], ["Si", 0.625, 0.125, 0.3023], ["Si", 0.875, 0.375, 0.3023], ["Si", 0.625, 0.625, 0.3023], ["Si", 0.875, 0.875, 0.3023], ["Si", 0.0, 0.0, 0.2591], ["Si", 0.25, 0.25, 0.2591], ["Si", 0.0, 0.5, 0.2591], ["Si", 0.25, 0.75, 0.2591], ["Si", 0.5, 0.0, 0.2591], ["Si", 0.75, 0.25, 0.2591], ["Si", 0.5, 0.5, 0.2591], ["Si", 0.75, 0.75, 0.2591], ["Si", 0.125, 0.375, 0.2159], ["Si", 0.375, 0.125, 0.2159], ["Si", 0.125, 0.875, 0.2159], ["Si", 0.375, 0.625, 0.2159], ["Si", 0.625, 0.375, 0.2159], ["Si", 0.875, 0.125, 0.2159], ["Si", 0.625, 0.875, 0.2159], ["Si", 0.875, 0.625, 0.2159], ["Si", 0.0, 0.25, 0.1728], ["Si", 0.25, 0.0, 0.1728], ["Si", 0.0, 0.75, 0.1728], ["Si", 0.25, 0.5, 0.1728], ["Si", 0.5, 0.25, 0.1728], ["Si", 0.75, 0.0, 0.1728], ["Si", 0.5, 0.75, 0.1728], ["Si", 0.75, 0.5, 0.1728], ["Si", 0.125, 0.125, 0.1296], ["Si", 0.375, 0.375, 0.1296], ["Si", 0.125, 0.625, 0.1296], ["Si", 0.375, 0.875, 0.1296], ["Si", 0.625, 0.125, 0.1296], ["Si", 0.875, 0.375, 0.1296], ["Si", 0.625, 0.625, 0.1296], ["Si", 0.875, 0.875, 0.1296], ["Si", 0.004, 0.9984, 0.0857], ["Si", 0.2489, 0.2484, 0.0861], ["Si", 0.0011, 0.5008, 0.0854], ["Si", 0.2474, 0.7495, 0.0856], ["Si", 0.5031, 0.9989, 0.0859], ["Si", 0.752, 0.2455, 0.0856], ["Si", 0.4982, 0.5017, 0.0844], ["Si", 0.754, 0.7433, 0.0852], ["Si", 0.1273, 0.3758, 0.0424], ["Si", 0.3763, 0.1247, 0.0431], ["Si", 0.1253, 0.8744, 0.0409], ["Si", 0.3666, 0.6255, 0.0404], ["Si", 0.6247, 0.3688, 0.0427], ["Si", 0.8763, 0.1159, 0.0408], ["Si", 0.6256, 0.8677, 0.0433], ["Si", 0.8854, 0.6268, 0.0387], ["Si", 0.984, 0.2673, 0.0011], ["Si", 0.2788, 0.9775, 0.9998], ["Si", 0.9924, 0.7711, 0.9922], ["Si", 0.2664, 0.4777, 0.9958], ["Si", 0.4742, 0.2651, 0.9975], ["Si", 0.7729, 0.9599, 0.9985], ["Si", 0.4758, 0.7703, 0.999], ["Si", 0.7718, 0.4749, 0.0017], ["Si", 0.1404, 0.9891, 0.6216], ["Si", 0.4804, 0.9359, 0.8371], ["O", 0.2825, 0.2378, 0.8933], ["O", 0.6569, 0.993, 0.7313], ["Sc", 0.3864, 0.6503, 0.8601], ["Si", 0.8457, 0.2367, 0.524], ["O", 0.0698, 0.9478, 0.667], ["O", 0.9754, 0.7455, 0.5219], ["O", 0.9984, 0.2074, 0.8611], ["Sc", 0.4658, 0.3271, 0.6182], ["N", 0.5537, 0.8757, 0.7918], ["Si", 0.0779, 0.2016, 0.816], ["O", 0.4021, 0.4958, 0.6301], ["O", 0.7928, 0.6635, 0.7304], ["O", 0.1882, 0.1016, 0.8222], ["O", 0.4283, 0.1418, 0.5974], ["Si", 0.4289, 0.3141, 0.7182], ["Sc", 0.8848, 0.9563, 0.6856], ["Si", 0.5401, 0.8979, 0.7367], ["O", 0.8709, 0.4921, 0.621], ["O", 0.2888, 0.6883, 0.6974], ["O", 0.8344, 0.5581, 0.5428], ["O", 0.9229, 0.778, 0.888], ["Sc", 0.8155, 0.1605, 0.857], ["Sc", 0.5621, 0.2, 0.7895], ["O", 0.4961, 0.7487, 0.4832], ["Sc", 0.4541, 0.615, 0.6744], ["Si", 0.1185, 0.6012, 0.9212], ["O", 0.3828, 0.3825, 0.4417], ["O", 0.2715, 0.5311, 0.5241], ["O", 0.2171, 0.0239, 0.9538], ["O", 0.7981, 0.4047, 0.6886], ["O", 0.7233, 0.1275, 0.8054], ["Si", 0.7376, 0.4695, 0.6476], ["Si", 0.5902, 0.6437, 0.5003], ["Si", 0.9978, 0.2124, 0.7275], ["O", 0.7816, 0.2633, 0.9052], ["O", 0.2472, 0.0902, 0.5427], ["N", 0.1404, 0.3947, 0.6531], ["O", 0.2418, 0.6937, 0.586], ["O", 0.7035, 0.5184, 0.9572], ["Si", 0.5805, 0.4757, 0.8475], ["Sc", 0.2437, 0.8784, 0.6967], ["Si", 0.8328, 0.7002, 0.5264], ["Sc", 0.393, 0.4718, 0.786], ["O", 0.6102, 0.1313, 0.4494], ["O", 0.2391, 0.578, 0.7767], ["O", 0.1482, 0.3308, 0.8132], ["O", 0.4437, 0.0817, 0.822], ["Sc", 0.4433, 0.0634, 0.6545], ["O", 0.5742, 0.9512, 0.8786], ["N", 0.3518, 0.8532, 0.853], ["Sc", 0.2326, 0.4872, 0.6009], ["Sc", 0.3659, 0.3969, 0.9173], ["O", 0.4155, 0.9548, 0.713], ["O", 0.3694, 0.2818, 0.7651], ["O", 0.9031, 0.3317, 0.5582], ["Si", 0.2871, 0.1748, 0.5817], ["Si", 0.1978, 0.2526, 0.6642], ["O", 0.7688, 0.8238, 0.6622], ["O", 0.7882, 0.7669, 0.8081], ["N", 0.5172, 0.34, 0.8296], ["Si", 0.7081, 0.7148, 0.6914], ["O", 0.0394, 0.2303, 0.952], ["N", 0.1201, 0.6202, 0.454], ["O", 0.7805, 0.8003, 0.561], ["O", 0.6492, 0.3593, 0.63], ["N", 0.6626, 0.6054, 0.6538], ["Sc", 0.9475, 0.7372, 0.7662], ["Sc", 0.2332, 0.0664, 0.4844], ["O", 0.9918, 0.1575, 0.7769], ["O", 0.2015, 0.6765, 0.8831], ["O", 0.3942, 0.8539, 0.5511], ["O", 0.5413, 0.7023, 0.9582], ["Sc", 0.222, 0.8415, 0.921], ["O", 0.0586, 0.625, 0.7204], ["O", 0.0986, 0.9531, 0.8875], ["Sc", 0.2029, 0.9091, 0.8117], ["N", 0.5153, 0.5894, 0.8138], ["O", 0.0534, 0.0186, 0.4801], ["N", 0.5719, 0.7526, 0.7169], ["O", 0.021, 0.8709, 0.8167], ["O", 0.883, 0.148, 0.7006], ["O", 0.9834, 0.6063, 0.8098], ["N", 0.178, 0.8178, 0.7551], ["Sc", 0.6399, 0.6925, 0.7801], ["N", 0.0077, 0.5199, 0.8925], ["O", 0.1303, 0.1806, 0.7053], ["Si", 0.6166, 0.6065, 0.9283], ["Sc", 0.125, 0.5128, 0.8323], ["Si", 0.3409, 0.8022, 0.5972], ["Sc", 0.7118, 0.2115, 0.9611], ["Sc", 0.3366, 0.3826, 0.5107], ["N", 0.5281, 0.2012, 0.9513], ["O", 0.9916, 0.357, 0.7334], ["N", 0.7913, 0.2883, 0.4802], ["N", 0.5169, 0.527, 0.8968], ["O", 0.6122, 0.1111, 0.6534], ["N", 0.094, 0.7271, 0.9533], ["N", 0.3866, 0.8825, 0.9738], ["O", 0.0543, 0.9507, 0.5819], ["Si", 0.9222, 0.4749, 0.5722], ["Sc", 0.7545, 0.9504, 0.7847], ["O", 0.7072, 0.6938, 0.9004], ["N", 0.8642, 0.8911, 0.4592], ["N", 0.2815, 0.9147, 0.629], ["O", 0.8562, 0.9855, 0.8674], ["O", 0.0612, 0.5219, 0.5681], ["Si", 0.1937, 0.6695, 0.7385], ["Sc", 0.9419, 0.9409, 0.5321], ["O", 0.8908, 0.9057, 0.7428], ["N", 0.8673, 0.3612, 0.9819], ["N", 0.8701, 0.858, 0.9741], ["N", 0.3823, 0.3804, 0.9831], ["O", 0.4393, 0.4656, 0.7199], ["Sc", 0.8574, 0.6233, 0.8569], ["Sc", 0.6423, 0.7298, 0.5993], ["Sc", 0.1428, 0.1335, 0.9106], ["O", 0.5709, 0.262, 0.726], ["O", 0.232, 0.2493, 0.4737], ["Sc", 0.7092, 0.2285, 0.6838], ["O", 0.2589, 0.7898, 0.4855], ["N", 0.1854, 0.1444, 0.623], ["O", 0.8536, 0.1003, 0.5401], ["N", 0.7328, 0.691, 0.4834], ["Sc", 0.995, 0.4706, 0.6871], ["O", 0.5367, 0.5167, 0.4776], ["O", 0.5871, 0.6302, 0.551], ["Sc", 0.7678, 0.8649, 0.9147], ["Sc", 0.1444, 0.658, 0.5278], ["Si", 0.3977, 0.8477, 0.4998], ["O", 0.4661, 0.7557, 0.6229], ["Sc", 0.5163, 0.0185, 0.9371], ["N", 0.2207, 0.5038, 0.9445], ["Sc", 0.935, 0.3624, 0.9186], ["Si", 0.9775, 0.8948, 0.8642], ["N", 0.4088, 0.9814, 0.4736], ["N", 0.3125, 0.3275, 0.5726], ["Sc", 0.3295, 0.2403, 0.8321], ["N", 0.3628, 0.2494, 0.6747], ["O", 0.3081, 0.4757, 0.8493], ["O", 0.7296, 0.4906, 0.8455], ["N", 0.6978, 0.0175, 0.9541]]}, "definitions": "The barrier for holes is the channel's valence edge less the insulator's, and that for electrons is the insulator's conduction edge less the channel's. By our own rule, the glass's valence edge passes over one filled level for every 20 anions, which in oxides usually puts it 0.2 to 0.7 eV under the highest, and with nitrogen can put it further. Its conduction edge passes over up to as many empty levels that are spread over fewer than ten atoms.", "run_times": ["r²SCAN and HSE06 on the channel's crystal in our DFT code (8 atoms): 26 s on 16 vCPUs (Intel Xeon).", "melt, quench and vibrations of the glass with PET-MAD, 6 runs (112 atoms): 1,580 to 2,376 s each on 4 vCPUs (AMD EPYC, Intel Xeon).", "r²SCAN relaxation of the glass in our DFT code, 6 runs (112 atoms): 109 to 357 s each on 16 vCPUs (AMD EPYC, Intel Xeon).", "levels of the glass in our DFT code, once with HSE06 and twice with dielectric-dependent PBE0, 6 runs (112 atoms): 243 to 431 s each on 16 vCPUs (AMD EPYC, Intel Xeon).", "melt and quench of the insulator on the channel with PET-MAD, 10 runs (231 atoms): 549 to 1,728 s each on 16 vCPUs (AMD EPYC, Intel Xeon).", "r²SCAN relaxation of the stack in our DFT code, 10 runs (231 atoms): 118 to 275 s each on 16 vCPUs (AMD EPYC, Intel Xeon)."]}